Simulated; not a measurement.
{"film": "amorphous In–Ga–Sn–Zn oxide (In:Ga:Sn:Zn = 2:1:1:2)", "defect": "one added H", "series": "Added H atoms in amorphous In–Ga–Sn–Zn oxide (In:Ga:Sn:Zn = 2:1:1:2), from site to site", "method": "Plane-wave PAW DFT in our DFT code, at the one k-point (¼, ¼, ¼) and at the film's own fixed lattice. r²SCAN found the structures, with the middle of a smooth cutoff at 330 eV in the searches and then at 540 eV. HSE06, DD-PBE0 and HISS are single points at those structures, at 510 eV. DD-PBE0 has 1/ε∞ = 0.259 of exact exchange, by the film's calculated ε∞, and HISS is a double range-separated hybrid. An even number of electrons was relaxed without spin, and then tested for a lower magnetic state in r²SCAN, but in the hybrids only at saddles with a narrow gap. \"HSE06, relaxed\" is no single point, but has each structure converged again in HSE06. At each charge DFT relaxed starting structures about the site, and for a full shell that stayed there a learned potential proposed more. The lowest form at the site was taken, which needn't be the lowest in the cell. Where hops were searched, it then settled, step by step, into any lower minimum that it reaches with its electrons kept, either over less than 0.2 eV or, if that minimum is no hop away, by a way no higher than its lowest hop. Values are for the settled form unless they say otherwise. H was searched throughout one sphere, of radius 3.5 Å about an O, so its forms lie at different places. At +1 it's a hydroxyl. At −1 it was searched as H⁻ on metal, and separately as a hydroxyl beside two electrons that metals trap within 4.2 Å of the H, and a level takes the lower of those in each method unless it says otherwise. That second search mostly began by drawing two metals together as the O between them made way, or by making room for a lone pair on any Sn, Sb or Ge. It had no learned potential, hops or settling, so how fast its form arises is unknown, and charge 0 wasn't started from it. A hop moves an O or H by over 1.5 Å to another site, or changes what an H is bonded to. It keeps any trapped electrons at every minimum and saddle on its way, and in r²SCAN has a barrier back of at least 0.15 eV. Its barrier is r²SCAN's highest saddle over the start, with no zero-point energy or correction for images. Where it has several, those within 0.1 eV of that one were tested too, and some lower ones, as where its prefactor is large. Its rate adds the waiting time over any of them that lengthens the wait by a quarter or more in some method. An untested one may still be the slowest. A rate is along that one way, and counts no time in any minimum but the start. A hop's end may fall further. A single hop may be undone, so these aren't the activation energies of diffusion. Climbing-image nudged elastic bands (NEBs) ran towards the likeliest neighbouring minima. A saddle was sought at each hump, and any that converged was relaxed down both sides, until saddles, or NEBs with no hump, joined the two ends, or a few rounds had run. The lowest hops found are given, with each sort of end in turn. Rates are from harmonic transition-state theory with quantum modes and no thermal expansion, times Skodje and Truhlar's tunnelling factor for a parabolic barrier. A prefactor is one saddle's rate divided by exp(−barrier/kT), so it includes the zero-point energy, which the barrier leaves out. Every method's rate has r²SCAN's prefactor, in which any other mode within 15 cm⁻¹ of zero counts as 15. The modes are the whole cell's, at the lower cutoff. Structures and charges are r²SCAN's. A metal counts as bonded to O and to H within 2.65 and 2.45 Å for In, 2.35 and 2.2 Å for Ga, 2.6 and 2.35 Å for Sn and 2.5 and 2.25 Å for Zn. A bond to O is broken or made if it passes that by 0.15 Å on both sides. Coordinates are in Å from the O, the vacant site, the H or the middle of two H.", "film's_making": "The film is modelled by 6 cubic and periodic cells of 145 atoms, with no surface and no hydrogen of their own. They're fully oxidised (In at +3, Ga at +3, Sn at +4, Zn at +2), so no cation dopes them, and they have no carriers. A learned potential cooled each from a melt, at 30 K/ps from 1,900 to 700 K, at no pressure. Its cations began mixed at random, and cells so small can't show whether they would separate. 1 more of this film's cells was dropped for beginning to crystallise. r²SCAN relaxed the cells to zero pressure, though a cube keeps a shear stress, mostly of 1 to 2 GPa, and aged them: it put a vacancy (neutral, and +2) or a proton at each O, or a hydride beside each metal atom, relaxed, undid that and relaxed again, and kept forms that were over 0.04 eV lower with no O–O or metal–metal bond. A wider search can still find lower ones. A sputtered or ALD film isn't made so, and its structure may differ.", "known_errors": "A random sample of defects was repeated, across some tens of amorphous oxides of In or Sn with various other cations. At the same structures, 55 r²SCAN barriers differed in VASP by 0.04 eV (root mean square; 5% of their mean). Against the RPA at the same structures, 227 barriers differed by 14% of their mean in r²SCAN, 8% in HSE06, 7% in DD-PBE0 and 18% in HISS (root mean squares). On average r²SCAN's were 7% lower, and HISS's 7% higher. The following tests are of the same methods in amorphous In–Ga–Zn oxides, and not in this film. At 34 sites r²SCAN's search was repeated with twice the effort and another seed. Of their 50 lowest barriers, 37 stayed within 0.05 eV. The rest moved by a median of 24%, and three several-fold, mostly as the defect began in another form. At the full cutoff and with opposite finite differences, 12 hops' r²SCAN prefactors moved by 0.08 of a decade (root mean square; 20%), but the harmonic approximation itself wasn't tested. Converged again in cells eight times as large, in r²SCAN at the lower cutoff, 61 barriers moved by 0.10 eV (root mean square; 12% of their mean), and most where the defect rearranges the film widely. Nine more had saddles whose filled level lay over r²SCAN's conduction edge or within 0.3 eV of it, and at least four of those ionised. Even with their electrons kept at the defect, the nine fell by 25% on average (17% in HSE06 at those structures), and two by over 75%. ", "lab_check": "Nothing that this method gives for defects in this film has been checked against measurements. Against six measured amorphous oxides with Sn or Mg, HSE06's gaps were on average 31% too narrow, and HISS's and DD-PBE0's 12 and 15% off (root mean squares). What follows is of the same method in oxides of In, Ga and Zn alone. We found no measurement of single hops in a film, or of H⁻'s, so only H⁺'s long-range diffusion was tested. For H⁺ in crystalline In₂O₃, HSE06's diffusivity at 450 °C was 6 times the measured one, within our bar of 30 times, but its activation energy was 44% (0.21 eV) too high, which misses our bar of 25%. In amorphous InGaZnO₄, HSE06's diffusivity (a geometric mean of eight cells) was off from four measured ones by a factor of 12 (from the logarithms' root mean square), within the bar of 30, being about 12 times too low at 100 °C and 19 times too high at 400. Its activation energy was 54% (0.44 eV) over the slope through those four, which misses the bar of 25%, and the other methods' were 46 to 68% over. The search was widened after the first comparison, in which HSE06 had a factor of 14 and 61%. The four are from one study, by way of a later paper's figure, of films rich in H whose ratio we took to be 1:1:1, and don't lie on one line: deuterium's slope up to 200 °C is 0.89 eV, and H's from 300 °C is 1.29. In crystalline ZnO, where we set no bar as measured slopes disagree, HSE06's diffusivity at 300 °C was about 85 times two measured ones, which traps may lower. Models of films' anneals and transistors' drift that were built on like calculations have missed their tests against measurements.", "cell": {"atoms": "In20 Ga10 Sn10 Zn20 O85", "side_Å": 12.06, "film's_density_g/cm³": 6.36}, "site": "cell 2, site 132, an O that was chosen at random, apart from its cell's others", "charges": [{"charge": "+1", "start": {"hydrogen_is": "a hydroxyl", "hydrogen": [{"nearest_O_Å": 0.994, "next_O_Å": 1.67, "between_those_O_Å": 2.62, "nearest_O's_metals": "Zn at 1.99 Å (4 O), Zn at 2.03 Å (5 O), In at 2.33 Å (7 O)", "Bader_charge_e": 0.62}]}, "search": "19 relaxations at neighbouring places, 21 NEBs and 25 saddles", "hops": [{"hop": "the proton moves to another O", "saddles_on_the_way": 1, "H_moves_Å": [2.54], "film's_change": {"furthest_move": "O by 0.82 Å", "move_over_0.5_Å": "2 O", "bonds_broken": "1 In–O", "bonds_made": "2 Zn–O"}, "saddle": {"its_unstable_mode_moves_most": "O", "hydrogen": [{"nearest_O_Å": 1.099, "next_O_Å": 1.27, "between_those_O_Å": 2.36, "nearest_O's_metals": "Zn at 2.02 Å (5 O), Zn at 2.05 Å (4 O), In at 2.25 Å (6 O)", "Bader_charge_e": 0.62}], "moving_O's_metals": "Zn at 2.02 Å (5 O), Zn at 2.05 Å (4 O), In at 2.25 Å (6 O)", "atoms_within_3.5_Å_of_the_moving_O_xyz": "O 0.00 0.00 0.00; H -0.46 0.18 -0.98; Zn 1.06 -1.03 1.38; Zn 1.66 0.98 -0.69; In -2.07 -0.80 0.37; O -0.90 0.21 -2.17; O -0.85 -1.42 2.12; Zn 0.64 -0.87 -2.47; O 2.53 -1.56 0.17; O -1.11 1.54 2.33; O 0.91 2.52 -1.54; O 1.43 0.40 2.83; O 2.61 -0.12 -2.10; O 3.12 1.16 0.57; O 1.05 2.89 1.45; Ga -0.78 0.06 3.35; Zn -0.86 2.22 -2.54; O -1.97 -2.85 -0.33", "imaginary_wavenumber_cm⁻¹": 29}, "end": {"hydrogen_is": "a hydroxyl", "hydrogen": [{"nearest_O_Å": 0.981, "next_O_Å": 1.66, "between_those_O_Å": 2.47, "nearest_O's_metals": "Zn at 1.91 Å (6 O), Zn at 1.98 Å (5 O), Zn at 2.08 Å (5 O)", "Bader_charge_e": 0.59}]}, "end_over_the_start_eV": {"r²SCAN": 0.53, "HSE06": 0.53, "DD-PBE0": 0.54, "HISS": 0.62, "HSE06, relaxed": 0.52}, "barrier_eV": {"r²SCAN": 0.72, "HSE06": 0.7, "DD-PBE0": 0.71, "HISS": 0.74, "HSE06, relaxed": 0.69}, "barrier's_range_across_methods": {"eV": 0.05, "percent_of_their_mean": 6}, "zero-point_change_eV": -0.06, "rates": {"100 °C": {"prefactor_THz": 33.0, "log10_of_the_rate_per_second": {"r²SCAN": 3.8, "HSE06": 4.1, "DD-PBE0": 4.0, "HISS": 3.5, "HSE06, relaxed": 4.2}, "range_in_decades": 0.6, "H's_rate_over_D's": 1.5}, "250 °C": {"prefactor_THz": 21.0, "log10_of_the_rate_per_second": {"r²SCAN": 6.4, "HSE06": 6.6, "DD-PBE0": 6.5, "HISS": 6.2, "HSE06, relaxed": 6.6}, "range_in_decades": 0.4, "H's_rate_over_D's": 1.4}, "400 °C": {"prefactor_THz": 17.0, "log10_of_the_rate_per_second": {"r²SCAN": 7.8, "HSE06": 8.0, "DD-PBE0": 7.9, "HISS": 7.7, "HSE06, relaxed": 8.0}, "range_in_decades": 0.3, "H's_rate_over_D's": 1.3}}}, {"hop": "the proton moves to another O", "saddles_on_the_way": 1, "H_moves_Å": [1.94], "film's_change": {"furthest_move": "O by 0.92 Å", "move_over_0.5_Å": "1 O", "bonds_made": "3 Zn–O"}, "saddle": {"its_unstable_mode_moves_most": "H", "hydrogen": [{"nearest_O_Å": 1.178, "next_O_Å": 1.24, "between_those_O_Å": 2.39, "nearest_O's_metals": "Ga at 1.86 Å (5 O), Sn at 2.05 Å (6 O), Zn at 2.34 Å (5 O)", "Bader_charge_e": 0.61}], "atoms_within_3.5_Å_of_the_moving_H_xyz": "H 0.00 0.00 0.00; O 0.81 0.15 0.84; O -1.05 -0.23 -0.61; Zn -1.43 0.58 1.33; In -0.03 -2.09 -1.42; Ga 1.08 -1.34 1.93; O -0.80 -1.02 2.57; In -1.55 1.46 -1.99; Sn 1.50 1.92 1.63; O 0.92 -2.74 0.69; O -0.46 2.29 1.87; O 2.15 -1.79 -1.56; O 2.87 1.56 0.10; O -2.21 2.52 -0.35; O 0.41 2.33 -2.41; Ga 2.09 2.23 -1.50", "imaginary_wavenumber_cm⁻¹": 650}, "end": {"hydrogen_is": "a hydroxyl", "hydrogen": [{"nearest_O_Å": 1.0, "next_O_Å": 1.57, "between_those_O_Å": 2.53, "nearest_O's_metals": "In at 2.22 Å (7 O), In at 2.29 Å (5 O)", "Bader_charge_e": 0.61}]}, "end_over_the_start_eV": {"r²SCAN": 0.72, "HSE06": 0.69, "DD-PBE0": 0.69, "HISS": 0.68, "HSE06, relaxed": 0.68}, "barrier_eV": {"r²SCAN": 0.88, "HSE06": 0.91, "DD-PBE0": 0.92, "HISS": 0.99, "HSE06, relaxed": 0.9}, "barrier's_range_across_methods": {"eV": 0.11, "percent_of_their_mean": 12}, "zero-point_change_eV": -0.13, "rates": {"100 °C": {"prefactor_THz": 490.0, "log10_of_the_rate_per_second": {"r²SCAN": 2.8, "HSE06": 2.4, "DD-PBE0": 2.2, "HISS": 1.3, "HSE06, relaxed": 2.6}, "range_in_decades": 1.5, "H's_rate_over_D's": 3.4}, "250 °C": {"prefactor_THz": 190.0, "log10_of_the_rate_per_second": {"r²SCAN": 5.8, "HSE06": 5.5, "DD-PBE0": 5.4, "HISS": 4.7, "HSE06, relaxed": 5.6}, "range_in_decades": 1.1, "H's_rate_over_D's": 2.4}, "400 °C": {"prefactor_THz": 110.0, "log10_of_the_rate_per_second": {"r²SCAN": 7.4, "HSE06": 7.2, "DD-PBE0": 7.2, "HISS": 6.6, "HSE06, relaxed": 7.3}, "range_in_decades": 0.8, "H's_rate_over_D's": 2.0}}}, {"hop": "the proton moves to another O", "saddles_on_the_way": 1, "H_moves_Å": [3.4], "film's_change": {"furthest_move": "O by 0.88 Å", "move_over_0.5_Å": "1 O", "bonds_broken": "1 Zn–O", "bonds_made": "2 Zn–O"}, "saddle": {"its_unstable_mode_moves_most": "H", "hydrogen": [{"nearest_O_Å": 1.111, "next_O_Å": 1.3, "between_those_O_Å": 2.34, "nearest_O's_metals": "Ga at 1.86 Å (5 O), Sn at 2.08 Å (6 O), Zn at 2.35 Å (5 O)", "Bader_charge_e": 0.61}], "atoms_within_3.5_Å_of_the_moving_H_xyz": "H 0.00 0.00 0.00; O 0.77 0.29 -0.74; O -0.59 -0.87 0.76; Ga 1.53 -1.26 -0.06; Zn -1.40 1.11 -1.13; O -0.32 2.57 -0.15; Sn 1.63 2.11 -0.23; O 1.84 1.10 1.72; O -1.27 -0.11 -2.66; Sn -1.36 -0.52 2.64; O 1.14 -2.59 -1.27; In -1.47 -2.76 0.21; O -2.87 1.59 0.16; O -0.89 1.49 2.80; O 2.16 -1.98 1.53", "imaginary_wavenumber_cm⁻¹": 233}, "end": {"hydrogen_is": "a hydroxyl", "hydrogen": [{"nearest_O_Å": 0.988, "next_O_Å": 1.61, "between_those_O_Å": 2.48, "nearest_O's_metals": "Sn at 2.08 Å (6 O), In at 2.19 Å (6 O)", "Bader_charge_e": 0.61}]}, "end_over_the_start_eV": {"r²SCAN": 1.05, "HSE06": 1.06, "DD-PBE0": 1.07, "HISS": 1.08, "HSE06, relaxed": 1.03}, "barrier_eV": {"r²SCAN": 1.25, "HSE06": 1.27, "DD-PBE0": 1.28, "HISS": 1.32, "HSE06, relaxed": 1.27}, "barrier's_range_across_methods": {"eV": 0.07, "percent_of_their_mean": 6}, "zero-point_change_eV": -0.07, "rates": {"100 °C": {"prefactor_THz": 78.0, "log10_of_the_rate_per_second": {"r²SCAN": -3.0, "HSE06": -3.3, "DD-PBE0": -3.4, "HISS": -4.0, "HSE06, relaxed": -3.3}, "range_in_decades": 1.0, "H's_rate_over_D's": 2.2}, "250 °C": {"prefactor_THz": 43.0, "log10_of_the_rate_per_second": {"r²SCAN": 1.6, "HSE06": 1.4, "DD-PBE0": 1.3, "HISS": 0.9, "HSE06, relaxed": 1.4}, "range_in_decades": 0.7, "H's_rate_over_D's": 1.7}, "400 °C": {"prefactor_THz": 31.0, "log10_of_the_rate_per_second": {"r²SCAN": 4.1, "HSE06": 3.9, "DD-PBE0": 3.9, "HISS": 3.6, "HSE06, relaxed": 4.0}, "range_in_decades": 0.5, "H's_rate_over_D's": 1.5}}}]}, {"charge": "−1", "start": {"hydrogen_is": "H on metal", "hydrogen": [{"nearest_O_Å": 2.49, "its_metals": "Zn at 1.63 Å (4 O), Zn at 1.79 Å (4 O)", "Bader_charge_e": -0.44}]}, "search": "22 relaxations at neighbouring places, 17 NEBs and 22 saddles", "ionising": "It can give electrons to the conduction band, as it becomes a hydroxyl. In r²SCAN the lowest such way found has its top 1.11 eV over the start. That is only an upper bound, and has no rate, since the band lies well over its true edge at this k-point.", "hops": [{"hop": "H moves among the metals", "saddles_on_the_way": 1, "H_moves_Å": [2.3], "film's_change": {"furthest_move": "O by 1.37 Å", "move_over_0.5_Å": "4 O", "bonds_broken": "3 In–O, 1 Sn–O and 1 Zn–O", "bonds_made": "3 In–O and 2 Zn–O"}, "saddle": {"its_unstable_mode_moves_most": "H", "hydrogen": [{"nearest_O_Å": 2.336, "its_metals": "Zn at 1.55 Å (4 O), Zn at 1.76 Å (4 O)", "Bader_charge_e": -0.38}], "atoms_within_3.5_Å_of_the_moving_H_xyz": "H 0.00 0.00 0.00; Zn -0.75 1.35 0.09; Zn -0.25 -1.69 -0.43; O 1.83 -1.18 -0.86; O 1.60 1.83 0.60; O -1.54 -1.10 -1.69; O -1.25 0.96 2.23; O -0.52 -2.46 1.31; O -2.65 1.23 -0.52; In 2.96 0.15 0.40; O 1.96 -0.54 2.20; In 0.79 1.29 2.64; Zn -1.45 0.59 -2.84; Zn 1.28 -2.44 1.78; O 1.50 1.98 -2.23; In 2.04 -0.05 -2.65; O -0.60 3.37 -0.23", "imaginary_wavenumber_cm⁻¹": 89}, "end": {"hydrogen_is": "H on metal", "hydrogen": [{"nearest_O_Å": 2.299, "its_metals": "Zn at 1.64 Å (4 O), In at 2.09 Å (6 O), Zn at 2.24 Å (4 O)", "Bader_charge_e": -0.41}]}, "end_over_the_start_eV": {"r²SCAN": 0.23, "HSE06": 0.24, "DD-PBE0": 0.25, "HISS": 0.25, "HSE06, relaxed": 0.27}, "barrier_eV": {"r²SCAN": 0.56, "HSE06": 0.7, "DD-PBE0": 0.71, "HISS": 0.8, "HSE06, relaxed": 0.72}, "barrier's_range_across_methods": {"eV": 0.24, "percent_of_their_mean": 34}, "zero-point_change_eV": -0.07, "rates": {"100 °C": {"prefactor_THz": 150.0, "log10_of_the_rate_per_second": {"r²SCAN": 6.6, "HSE06": 4.7, "DD-PBE0": 4.6, "HISS": 3.4, "HSE06, relaxed": 4.4}, "range_in_decades": 3.2, "H's_rate_over_D's": 1.0}, "250 °C": {"prefactor_THz": 130.0, "log10_of_the_rate_per_second": {"r²SCAN": 8.7, "HSE06": 7.4, "DD-PBE0": 7.3, "HISS": 6.4, "HSE06, relaxed": 7.1}, "range_in_decades": 2.3, "H's_rate_over_D's": 1.0}, "400 °C": {"prefactor_THz": 130.0, "log10_of_the_rate_per_second": {"r²SCAN": 9.9, "HSE06": 8.9, "DD-PBE0": 8.8, "HISS": 8.1, "HSE06, relaxed": 8.7}, "range_in_decades": 1.8, "H's_rate_over_D's": 1.0}}}, {"hop": "H moves among the metals", "saddles_on_the_way": 1, "at_the_highest": "a rearrangement on the way", "H_moves_Å": [2.14], "film's_change": {"furthest_move": "O by 1.92 Å", "move_over_0.5_Å": "5 O and 3 Zn", "bonds_broken": "3 In–O, 1 Sn–O and 5 Zn–O", "bonds_made": "3 In–O and 4 Zn–O"}, "saddle": {"its_unstable_mode_moves_most": "O", "hydrogen": [{"nearest_O_Å": 2.24, "its_metals": "Zn at 1.63 Å (3 O), Zn at 1.68 Å (4 O)", "Bader_charge_e": -0.41}], "moving_O's_metals": "Zn at 1.85 Å (4 O), Zn at 1.93 Å (5 O), Zn at 1.98 Å (3 O)", "atoms_within_3.5_Å_of_the_moving_O_xyz": "O 0.00 0.00 0.00; Zn 0.15 -1.54 1.01; Zn 0.17 1.54 1.16; Zn -0.42 0.96 -1.68; H 0.47 2.25 -1.24; O -1.89 1.69 0.75; O -2.18 -0.03 -1.65; Sn -2.69 -0.17 0.45; O 2.78 -0.80 0.47; O -1.95 -1.80 1.41; O 1.15 0.25 -2.80; Zn 0.87 -1.62 -2.57; In 2.88 0.27 -1.34; O 1.05 -3.03 0.13; O -0.34 1.11 3.12; O 2.23 1.95 1.74", "imaginary_wavenumber_cm⁻¹": 96}, "end": {"hydrogen_is": "H on metal", "hydrogen": [{"nearest_O_Å": 2.134, "its_metals": "Zn at 1.60 Å (3 O), Zn at 1.64 Å (4 O)", "Bader_charge_e": -0.39}]}, "end_over_the_start_eV": {"r²SCAN": 0.54, "HSE06": 0.6, "DD-PBE0": 0.61, "HISS": 0.67, "HSE06, relaxed": 0.63}, "barrier_eV": {"r²SCAN": 0.71, "HSE06": 0.75, "DD-PBE0": 0.77, "HISS": 0.84, "HSE06, relaxed": 0.78}, "barrier's_range_across_methods": {"eV": 0.13, "percent_of_their_mean": 17}, "zero-point_change_eV": -0.03, "rates": {"100 °C": {"prefactor_THz": 19.0, "log10_of_the_rate_per_second": {"r²SCAN": 3.7, "HSE06": 3.1, "DD-PBE0": 2.9, "HISS": 1.9, "HSE06, relaxed": 2.8}, "range_in_decades": 1.8, "H's_rate_over_D's": 0.9}, "250 °C": {"prefactor_THz": 19.0, "log10_of_the_rate_per_second": {"r²SCAN": 6.4, "HSE06": 6.0, "DD-PBE0": 5.9, "HISS": 5.2, "HSE06, relaxed": 5.8}, "range_in_decades": 1.3, "H's_rate_over_D's": 0.9}, "400 °C": {"prefactor_THz": 20.0, "log10_of_the_rate_per_second": {"r²SCAN": 8.0, "HSE06": 7.6, "DD-PBE0": 7.6, "HISS": 7.0, "HSE06, relaxed": 7.5}, "range_in_decades": 1.0, "H's_rate_over_D's": 1.0}}, "notes": ["At the end, in r²SCAN, the highest filled level lies over the conduction edge or within 0.3 eV of it, so in a larger cell the band may take its electrons."]}]}], "note_on_the_runs": "A run of rough relaxations has up to four, with the time of all and the steps of the longest.", "run_times": ["rough r²SCAN relaxations of a search, in our DFT code, 11 runs (146 atoms): 146 to 1,706 s each on 4 vCPUs (AMD EPYC, Intel Xeon).", "rough r²SCAN bands, with their saddles and descents, in our DFT code, 38 runs (146 atoms): 224 to 6,318 s each on 4 vCPUs (AMD EPYC, Intel Xeon).", "r²SCAN saddle search and single point, in our DFT code, 6 runs (146 atoms): 173 to 743 s each on 8 vCPUs (AMD EPYC, Intel Xeon).", "single points in HSE06, DD-PBE0, HISS, with the search for lower states, in our DFT code, 10 runs (146 atoms): 36 to 41 s each on one H100.", "HSE06 saddle search and single point, in our DFT code, 5 runs (146 atoms): 26 to 29 s each on one H100.", "r²SCAN relaxation and single point, in our DFT code, 5 runs (146 atoms): 170 to 208 s each on 8 vCPUs (AMD EPYC).", "HSE06 relaxation and single point, in our DFT code, 5 runs (146 atoms): 21 to 23 s each on one H100.", "the whole cell's rough r²SCAN force constants, by finite differences, in our DFT code, 7 runs (146 atoms): 140 to 142 s each on one H100."]}